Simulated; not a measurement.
{"formula": "YSbF8", "space_group": "P2_1/m", "property": "electric field gradients and quadrupole couplings", "method": {"name": "r²SCAN", "program": "dft", "known_error": "In our tests on 74 crystals, 83 quadrupole couplings of various elements lay typically 10% from the measured ones, and within 25% four times in five, though small ones can be far off."}, "notes": ["The gradients are for atoms at rest. Vzz is the tensor's principal value of largest size. A coupling is the size of eQVzz/h, for the isotope's tabulated quadrupole moment Q (Stone, IAEA, INDC(NDS)-0833, 2021). A site's number counts its element's sites in the structure's order.", "Spin–orbit coupling is left out, which can move the gradients at and beside Sb. In our tests it moved some heavy elements' by next to nothing, and Bi's in Bi₂Se₃ by over half.", "The remaining notes are on the crystal's structure and ground state.", "The gap of a halide in r²SCAN is typically 25 to 35% too narrow, by our tests."], "caution": "Some of these results are doubtful; see the notes after them.", "values": {"sites": {"Y": {"Vzz_1e21_V_per_m2": 8.32, "asymmetry": 0.88}, "Sb": {"Vzz_1e21_V_per_m2": -6.61, "asymmetry": 0.36, "Vzz_axis": "towards a neighbouring F", "isotope": "121Sb", "quadrupole_coupling_size_MHz": 86.8, "highest_NQR_line_MHz": 25.4}, "F1": {"Vzz_1e21_V_per_m2": 17.9, "asymmetry": 0.08}, "F2": {"Vzz_1e21_V_per_m2": 16.7, "asymmetry": 0.14}, "F3": {"Vzz_1e21_V_per_m2": 16.6, "asymmetry": 0.12}, "F4": {"Vzz_1e21_V_per_m2": 15.7, "asymmetry": 0.17}, "F5": {"Vzz_1e21_V_per_m2": 4.13, "asymmetry": 0.3}, "F6": {"Vzz_1e21_V_per_m2": 15.9, "asymmetry": 0.16}}}, "structure": {"cell": {"a": 6.247, "b": 6.484, "c": 6.937, "beta": 105.78}, "sites": [["Y", "2e", 0.0824, 0.25, 0.4239], ["Sb", "2e", 0.698, 0.25, 0.8095], ["F", "2e", 0.459, 0.25, 0.9197], ["F", "2e", 0.4968, 0.25, 0.5494], ["F", "2e", 0.887, 0.25, 0.0783], ["F", "2e", 0.9689, 0.25, 0.733], ["F", "4f", 0.1949, 0.5294, 0.5999], ["F", "4f", 0.2749, 0.0414, 0.2087]], "relaxed_in": "r²SCAN", "starting_structure": "a guess, made by putting other elements into another crystal's structure, and relaxing or resizing it with learned potentials"}, "ground_state": {"method": "r²SCAN", "program": "dft", "energy_above_hull_meV_per_atom": 0, "magnetic_order": "none"}, "notes_on_the_results": {"notes": ["By Löwdin's projections, Sb's p orbital along the axis of Vzz holds 0.48 electrons, and the two across it 0.48 each on average. These counts move charge from anions to cations, so they compare only between sites with like neighbours, and to about 0.03 electron. In our tests an imbalance of under 0.2 electron followed the gradient poorly.", "Where the asymmetry is near 1, Vzz's sign and axis say little."]}, "run_times": {"this_property": ["r²SCAN single point with electric field gradients (20 atoms, 150 k-points): 8 s on 16 vCPUs (AMD EPYC).", "r²SCAN single point (20 atoms, 150 k-points): 11 s on 16 vCPUs (AMD EPYC).", "Together these used 5.1 vCPU-minutes."]}}